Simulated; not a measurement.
{"formula": "ZnMoTeO6", "space_group": "P2_12_12", "property": "lattice thermal conductivity", "of": {"temperature_K": 300}, "method": {"name": "the phonons' Boltzmann equation by relaxation times, with three-phonon and isotope scattering, and wave-like tunnelling between branches, on forces from r²SCAN+rVV10", "program": "The DFT code and phono3py 4.13, with our own scripts for the force constants", "known_error": "In our tests near 300 K, some in PBEsol, crystals that were too anharmonic for this method or had imaginary modes came out at 0.3 to 4 times the measured value."}, "notes": ["Wavevectors q are in the reciprocal axes of the conventional cell.", "The values leave out spin–orbit coupling.", "The remaining notes are on the crystal's structure and ground state.", "In a wide-gap oxide of Ti, V, Nb, Ta, Mo or W, the gap in r²SCAN+rVV10 is typically 0 to 15% below the measured edge of absorption, by our tests."], "caution": "Some of these results are doubtful; see the notes after them.", "values": {}, "structure": {"cell": {"a": 5.019, "b": 5.241, "c": 8.812}, "sites": [["Zn", "2a", 0, 0, 0.0237], ["Mo", "2b", 0, 0.5, 0.6892], ["Te", "2b", 0, 0.5, 0.2478], ["O", "4c", 0.1523, 0.2845, 0.5721], ["O", "4c", 0.2238, 0.6745, 0.1072], ["O", "4c", 0.2367, 0.1772, 0.2068]], "relaxed_in": "r²SCAN+rVV10", "starting_structure": "a measured one from the Crystallography Open Database"}, "ground_state": {"method": "r²SCAN+rVV10", "program": "dft", "energy_above_hull_meV_per_atom": 13, "magnetic_order": "none"}, "notes_on_the_results": {"notes": ["The conductivity isn't settled, since the fitted force constants give imaginary phonons, among them one of 8i cm⁻¹ at q = (0, 0, 1/6) (in the Brillouin zone of P2_12_12), with 33% of its kinetic energy on Te, 26% on O, 24% on Mo and 17% on Zn, which may be the fit's error or a real instability.", "With the imaginary modes simply left out, phono3py gives 2.4 W/(m K) at 300 K, as a mean over directions, with principal values from 0.98 to 3.3. That is by relaxation times and tunnelling, and without four-phonon scattering. It may be far off, and counts as no value. In our test in DFT, five real crystals with modes of up to 110i cm⁻¹ came out at 0.3 to 1.9 times their measured conductivities.", "A separate calculation of its harmonic spectrum, by frozen waves, found no imaginary mode at its own wavevectors."]}, "run_times": {"this_property": ["Drawing of randomly displaced supercells: 2 s on 4 vCPUs (AMD EPYC).", "r²SCAN+rVV10 single point, 82 runs: from 9 s (54 atoms, 2×2×2 k-mesh) to 35 s (90 atoms, 2×2×2 k-mesh) on 16 vCPUs (AMD EPYC), summing to 23 min.", "r²SCAN DFPT permittivity and Born charges with their ground state (18 atoms, 48 k-points, further k-points of its own for the field's response): 14 s on 16 vCPUs (AMD EPYC).", "phono3py, harmonic phonons, after a fit of force constants to given forces (18 atoms, 405 q-points): 1.7 min on 16 vCPUs (AMD EPYC).", "phono3py, phonon Boltzmann transport by relaxation times with three-phonon scattering, after a fit of force constants to given forces (18 atoms, 405 q-points): 2.5 min on 16 vCPUs (Intel Xeon).", "Together these used 7.4 vCPU-hours."]}}